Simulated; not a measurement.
{"guest": "P", "face": "C54-TiSi₂(111)", "about": "P in place of Si, from the face inwards. That bears on whether it gathers at the face of a growing film of TiSi2, or is buried in it. The face was cut from the crystal with a = 4.81, b = 8.27, c = 8.54 Å, with Si outermost.", "method": "Plane-wave PAW DFT in VASP 6.6.1, with its usual datasets at 450 eV. rev-vdW-DF2 made the structures, from the proposals of the learned potential PET-MAD. RPBE, BEEF-vdW and r²SCAN+rVV10 are single points on those, with all lengths scaled to each one's own lattice. The face is an ideal one, in a small cell with no other defect, and energies are electronic unless they say otherwise. The slab is Ti18Si36, 10.6 Å thick with its lowest 15 atoms held, in a cell of 0.68 nm² by 24.4 Å. Its k-mesh is 3×2 shifted for structures and 5×4 shifted for energies, which are extrapolated from a Gaussian smearing of 0.2 eV, and have a dipole correction. The slab's runs have no spin, and each state was tested for a magnet from one start in rev-vdW-DF2. As the clean slab relaxed, an atom moved by 1.07 Å from the ideal cut. Against rev-vdW-DF2's, lengths are +0.7% in RPBE, -0.1% in BEEF-vdW, -0.4% in r²SCAN+rVV10. The guest is counted from PH3 less 3/2 H2, in the gas, and the atom that it replaces from solid Si, which needn't be in equilibrium with this compound.", "search": "One Si atom was replaced in each of 4 of its planes. At each site, PET-MAD relaxed 32 starts up to 1.5 Å off the site, and DFT the lowest one or two that stayed within 2.4 Å of it and left the other atoms on theirs. Any structure in which whole planes of the film had slid was set aside, even if lower, since these values are for the unfaulted film. The guest may be lower between the atoms, on top of the face, or where a neighbour has filled the site, none of which is sought here, and nor is any barrier.", "known_errors": ["Our check against measurements, mostly quoted ones, had only lone atoms in pure metals, with no halogen and only two on a lattice site. It added the interstitials' zero-point energies. For the deepest H's energy against the enthalpy of solution in the bulk, in 14 cases (H), rev-vdW-DF2 was off by a mean 0.11 eV (24% of their mean size), and by 21% in the changes between them, which met our mark. The first figure is 42% in RPBE, 52% in BEEF-vdW and 23% in r²SCAN+rVV10. For the face's state against the deepest, beside the enthalpy of segregation, in 15 cases (C, S, Si and H), rev-vdW-DF2 was off by a mean 0.29 eV (23% of their mean size), and by 56% in the changes between them, which missed our mark. The first figure is 25% in RPBE, 25% in BEEF-vdW and 30% in r²SCAN+rVV10. Those on a lattice site were off by 0.70 eV (50%) and 0.75 eV (79%), against measurements that we had marked beforehand as weak.", "In random samples, the differences between a case's states and tops moved by a mean 0.01 eV (1% of their mean size) and at most 0.10 eV, in 174 cases, with two more k-points each way in rev-vdW-DF2. Lone atoms' formation energies then moved by a mean 0.01 eV (1% of their mean size) and at most 0.14 eV, in 171 cases. The Bader charges' grid wasn't tested.", "Our DFT code, a second code with its own datasets, differed on the energies between states and tops by a mean 0.02 eV (1% of their mean size) and at most 0.14 eV, in 122 cases, and in r²SCAN+rVV10 by a mean 0.02 eV (1% of their mean size) and at most 0.15 eV, in 122 cases. It didn't repeat the formation energies.", "On lattice sites, a larger slab moved those differences in rev-vdW-DF2 by a mean 0.11 eV (13% of their mean size) and at most 0.53 eV, in 18 cases, and the formation energies by a mean 0.09 eV (5% of their mean size) and at most 0.59 eV, in 20 cases.", "Between the atoms, a larger slab moved those differences in rev-vdW-DF2 by a mean 0.08 eV (4% of their mean size) and at most 0.37 eV, in 9 cases, and the formation energies by a mean 0.05 eV (4% of their mean size) and at most 0.20 eV, in 9 cases.", "With three times the starts, on the same potential, 1 of 119 states and 1 of 15 tops were new or over 0.05 eV lower."], "sites": [{"site_under_the_outermost_atoms_Å": 0.0, "the_guest_lies": "in the site", "formation_energy_eV": {"rev-vdW-DF2": -0.91, "RPBE": -0.48, "BEEF-vdW": -0.8, "r²SCAN+rVV10": -0.82, "range": "0.43 eV, 57% of their mean size", "signs": "agree"}, "energy_over_that_at_4.4_Å_eV": {"rev-vdW-DF2": -0.25, "RPBE": -0.37, "BEEF-vdW": -0.37, "r²SCAN+rVV10": -0.32, "range": "0.12 eV, 37% of their mean size", "signs": "agree"}, "in_rev-vdW-DF2": {"move_off_the_site_Å": 0.16, "height_over_the_clean_face's_outermost_atoms_Å": -0.09, "nearest_neighbours_Å": {"Si": [2.32, 2.48], "Ti": [2.46, 2.54, 2.73]}, "bader_charge_e": -1.05, "largest_move_of_a_film_atom_Å": 0.07, "it_and_its_neighbours_Å": "P 0.00 0.00 -0.09; Si 0.19 0.32 -2.38; Ti 1.67 -1.59 -0.96; Si 0.30 2.39 -0.67; Ti -2.00 1.30 -0.96; Ti -1.39 -1.67 -1.75"}}, {"site_under_the_outermost_atoms_Å": 0.6, "the_guest_lies": "in the site", "formation_energy_eV": {"rev-vdW-DF2": -1.07, "RPBE": -0.59, "BEEF-vdW": -0.92, "r²SCAN+rVV10": -0.98, "range": "0.48 eV, 54% of their mean size", "signs": "agree"}, "energy_over_that_at_4.4_Å_eV": {"rev-vdW-DF2": -0.41, "RPBE": -0.48, "BEEF-vdW": -0.49, "r²SCAN+rVV10": -0.48, "range": "0.08 eV, 17% of their mean size", "signs": "agree"}, "in_rev-vdW-DF2": {"move_off_the_site_Å": 0.14, "height_over_the_clean_face's_outermost_atoms_Å": -0.52, "nearest_neighbours_Å": {"Si": [2.38, 2.83], "Ti": [2.41, 2.54, 2.59, 2.77]}, "bader_charge_e": -1.13, "largest_move_of_a_film_atom_Å": 0.16, "it_and_its_neighbours_Å": "P 0.00 0.00 -0.52; Si -0.08 -2.33 -0.03; Ti 1.57 1.77 -0.96; Ti -2.24 -1.12 -0.98; Ti -1.51 1.71 -1.74; Ti 2.17 -1.21 -1.75; Si 0.71 0.76 -3.15"}}, {"site_under_the_outermost_atoms_Å": 3.1, "the_guest_lies": "in the site", "formation_energy_eV": {"rev-vdW-DF2": -0.62, "RPBE": -0.07, "BEEF-vdW": -0.39, "r²SCAN+rVV10": -0.44, "range": "0.55 eV, 145% of their mean size", "signs": "agree"}, "energy_over_that_at_4.4_Å_eV": {"rev-vdW-DF2": 0.03, "RPBE": 0.05, "BEEF-vdW": 0.04, "r²SCAN+rVV10": 0.05, "range": "0.02 eV, of values near zero", "signs": "too near zero to tell"}, "in_rev-vdW-DF2": {"move_off_the_site_Å": 0.04, "height_over_the_clean_face's_outermost_atoms_Å": -3.15, "nearest_neighbours_Å": {"Ti": [2.47, 2.51, 2.69, 2.75, 2.8], "Si": [2.51, 2.58, 2.68, 2.85, 2.89]}, "bader_charge_e": -1.05, "largest_move_of_a_film_atom_Å": 0.11, "it_and_its_neighbours_Å": "P 0.00 0.00 -3.15; Ti 0.86 0.99 -1.05; Ti -0.04 -2.00 -4.66; Si -2.26 -1.06 -3.40; Si 1.67 1.95 -3.43; Si -1.46 1.87 -4.40; Ti 0.79 0.86 -5.58; Ti -2.19 0.98 -1.79; Ti 1.50 -1.95 -1.81; Si -0.72 -0.89 -0.55; Si 2.34 -1.13 -4.41"}}, {"site_under_the_outermost_atoms_Å": 4.4, "the_guest_lies": "in the site", "formation_energy_eV": {"rev-vdW-DF2": -0.66, "RPBE": -0.11, "BEEF-vdW": -0.43, "r²SCAN+rVV10": -0.49, "range": "0.55 eV, 130% of their mean size", "signs": "agree"}, "in_rev-vdW-DF2": {"move_off_the_site_Å": 0.03, "height_over_the_clean_face's_outermost_atoms_Å": -4.38, "nearest_neighbours_Å": {"Si": [2.46, 2.53, 2.7, 2.87, 2.9], "Ti": [2.5, 2.53, 2.68, 2.74, 2.8]}, "bader_charge_e": -1.07, "largest_move_of_a_film_atom_Å": 0.07, "it_and_its_neighbours_Å": "P 0.00 0.00 -4.38; Si 0.78 1.14 -2.34; Ti -2.31 -0.89 -4.68; Ti 1.50 2.01 -4.70; Si -0.11 -1.95 -5.99; Ti 2.20 -0.95 -5.59; Si 1.47 -1.88 -3.11; Ti -1.49 1.97 -5.58; Ti -0.78 -0.85 -1.83; Si 0.74 1.05 -6.95; Si -2.34 1.14 -3.10"}}], "run_times": ["rev-vdW-DF2 single points on a crystal at several volumes in VASP, 2 runs (2 to 6 atoms): 395 to 784 s each on 16 vCPUs (AMD EPYC).", "RPBE single points on a crystal at several volumes in VASP, 2 runs (2 to 6 atoms): 23 to 281 s each on 16 vCPUs (AMD EPYC).", "BEEF-vdW single points on a crystal at several volumes in VASP, 2 runs (2 to 6 atoms): 395 to 917 s each on 16 vCPUs (AMD EPYC).", "r²SCAN+rVV10 single points on a crystal at several volumes in VASP, 2 runs (2 to 6 atoms): 367 to 1,004 s each on 16 vCPUs (AMD EPYC).", "a search with the learned potential PET-MAD, 5 runs (54 atoms): 32 to 59 s each on 16 vCPUs (AMD EPYC).", "rev-vdW-DF2 relaxation of a slab in VASP, with the learned potential PET-MAD choosing the steps, 6 runs (54 atoms): 312 to 734 s each on 16 vCPUs (AMD EPYC).", "rev-vdW-DF2 single point on a slab in VASP, with Bader's charges by critic2, 5 runs (54 atoms): 606 to 973 s each on 16 vCPUs (AMD EPYC).", "RPBE, BEEF-vdW and r²SCAN+rVV10 single points on a slab in VASP, 5 runs (54 atoms): 1,650 to 3,309 s each on 16 vCPUs (AMD EPYC, Intel Xeon).", "rev-vdW-DF2 test for spin in VASP, 5 runs (54 atoms): 603 to 2,991 s each on 16 vCPUs (AMD EPYC, Intel Xeon).", "rev-vdW-DF2 relaxation of a molecule, and its single points in four functionals, in VASP, 2 runs (2 to 4 atoms): 132 to 197 s each on 16 vCPUs (AMD EPYC)."]}